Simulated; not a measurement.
{"formula": "Y2NiGe3", "space_group": "Pmm2", "property": "optical response and colour of a metal", "method": {"name": "r²SCAN", "program": "dft", "known_error": "In our tests on 21 metals, its reflectance near 633 nm missed the measured one by 4 percentage points in the median, but by 19 to 28 in copper, TiN and AuAl₂, and in an earlier test by 38 in VN."}, "notes": ["The spectrum is that of independent particles, without local fields or spin–orbit coupling. The free electrons' damping isn't calculated, but taken as 0.1 eV. The transitions between bands are smeared by 0.1 eV, and their lifetimes, which would smooth peaks and dips, are left out.", "A reflectance is a flat surface's at normal incidence, and the colour is that of its mirror reflection in daylight. They and ε are means over polarisations. The film is free-standing and has that mean ε, and the sunlight is AM1.5G. The sphere is far smaller than the wavelength, and a value for a range is a mean over photon energy.", "The lowest plasmon is taken as the first energy at which ε₁ rises through zero with an ε₂ under 2, or under 5 if that zero is sharp. The strongest peak of energy loss can lie far higher. Over 8 eV ε₁ often grazes zero, so the plasmon can be many eV wide, and another zero could have counted. Its energy hasn't been tested against measurement."], "values": {"unscreened_plasma_energy_of_free_electrons_eV": 3.46, "least_unscreened_plasma_energy_over_polarisations_eV": 2.93, "polarisation_of_plasmon_and_onset": "along b", "lowest_plasmon_eV": 15.45, "interband_onset_eV": null, "reflectance_percent": {"450 nm": 46, "550 nm": 47, "633 nm": 52, "650 nm": 53}, "permittivity_at_633_nm": {"ε1": -0.73, "ε2": 17}, "interband_ε2": {"0.5 eV": 32, "0.75 eV": 34, "1 eV": 27, "1.25 eV": 26, "1.5 eV": 29, "2 eV": 16, "3 eV": 15, "5 eV": 9.9}, "plasmonic_quality_−ε1/ε2_at_633_nm": 0.04, "colour_CIELAB": {"L*": 74, "a*": 3, "b*": 2, "C*": 4}, "sunlight_absorbed_by_an_opaque_piece_percent": 47, "daylight_through_a_10_nm_film_percent": 29, "width_of_hyperbolic_range_eV": 0.0, "absorption_of_a_small_sphere_in_water_um2_per_um3": {"400 to 700 nm": 15, "700 to 1350 nm": 4.9}, "mean_interband_ε2_from_800_to_2500_nm": 29}, "structure": {"cell": {"a": 4.05, "b": 4.175, "c": 6.992}, "sites": [["Y", "1a", 0, 0, 0], ["Y", "1b", 0, 0.5, 0.4915], ["Ni", "1c", 0.5, 0, 0.313], ["Ge", "1c", 0.5, 0, 0.637], ["Ge", "1d", 0.5, 0.5, 0.1801], ["Ge", "1d", 0.5, 0.5, 0.8274]], "relaxed_in": "r²SCAN", "starting_structure": "a calculated one from the Materials Project"}, "ground_state": {"method": "r²SCAN", "program": "dft", "energy_above_hull_meV_per_atom": 43, "magnetic_order": "none"}, "notes_on_the_results": {"notes": ["The free electrons' plasma energy is 3.46 eV (3.4 along a, 4.0 along b and 2.9 along c). The plasmon is given for light polarised along b, where the crystal conducts best. That polarisation's ε₁ first rises through zero at 0.61 eV, but with an ε₂ of 45 that is too damped to count as a plasmon. The lowest zero that is sharp, or has little loss, is the plasmon at 15.45 eV.", "For light polarised along b, the ε₂ of the transitions between bands is already over 1 at 0.3 eV, the lowest energy that is looked at, so no onset is given. A clear window, in which it stays under 1 just above the plasmon, is looked for only where the plasmon lies under 5 eV.", "At 633 nm, by axis, ε is 2.8 + 16i along a, −1.5 + 16i along b and −3.5 + 19i along c. Depending on the polarisation, it reflects 48% along a, 52% along b and 56% along c, a contrast of 9 points by the unrounded values.", "The absorption of a small sphere of it in water has no strong, clear peak between 0.5 and 5 eV, but rises to 50 μm² per μm³ by 5 eV. The sphere's plasmon needs ε₁ near −3.5 and a small ε₂.", "From 2.93 eV to 5.22 eV, ε₁ is negative for one polarisation and positive for another, and that is the widest of several such stretches. But to count as hyperbolic it has to be larger in size than ε₂ in both, and no such range is 0.05 eV wide. Within that stretch it comes nearest at 3.88 eV, where ε is 3.2 + 9.1i along a, −0.78 + 13i along b and −3.7 + 13i along c.", "The remaining notes are on the crystal's structure and ground state.", "Another structure of this formula, one built by analogy with a form of Ce₂NiGe₃, in space group P6/mmm, lies 39 meV per atom below the crystal."]}, "run_times": {"this_property": ["r²SCAN single point with independent-particle optics (6 atoms, 540 k-points, 270-point k-mesh for the optics, 92 bands, k·p interpolation between the k-points): 79 s on 4 vCPUs (Intel Xeon)."]}}